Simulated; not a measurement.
{"formula": "Ba11Ta6S26", "space_group": "P1", "property": "band gap", "method": {"name": "HSE06, without phonons or spin–orbit coupling, but for the values that name the coupling", "program": "dft", "known_error": "In our tests on 150 semiconductors to which it gave 1 to 4 eV, HSE06 missed the measured gap by 0.3 eV on average, and was up to about 1 eV too narrow in ionic ones."}, "notes": ["The change that spin–orbit coupling makes to the gap is from HSE06 made self-consistent with it."], "caution": "The crystal's structure or ground state is in some doubt; see the notes after the results.", "structure": {"cell": {"a": 6.818, "b": 11.957, "c": 14.45, "alpha": 82.44, "beta": 75.27, "gamma": 89.51}, "sites": [["Ba", "1a", 0, 0, 0], ["Ba", "1a", 0.0263, 0.3629, 0.7895], ["Ba", "1a", 0.111, 0.727, 0.6099], ["Ba", "1a", 0.2098, 0.431, 0.3925], ["Ba", "1a", 0.3088, 0.7902, 0.2045], ["Ba", "1a", 0.4096, 0.4593, 0.0031], ["Ba", "1a", 0.517, 0.8558, 0.7872], ["Ba", "1a", 0.6229, 0.2204, 0.6118], ["Ba", "1a", 0.7152, 0.9278, 0.3987], ["Ba", "1a", 0.8118, 0.2995, 0.2076], ["Ba", "1a", 0.925, 0.6568, 0.9927], ["Ta", "1a", 0.0559, 0.0342, 0.7307], ["Ta", "1a", 0.1648, 0.0877, 0.4936], ["Ta", "1a", 0.2886, 0.1099, 0.2537], ["Ta", "1a", 0.5615, 0.5311, 0.7287], ["Ta", "1a", 0.6457, 0.5835, 0.4961], ["Ta", "1a", 0.7832, 0.6189, 0.2632], ["S", "1a", -0.0072, 0.8558, 0.8169], ["S", "1a", 0.0134, 0.056, 0.2015], ["S", "1a", 0.0757, 0.5513, 0.178], ["S", "1a", 0.1413, 0.2244, 0.602], ["S", "1a", 0.2186, 0.9393, 0.3829], ["S", "1a", 0.2591, 0.6093, 0.8022], ["S", "1a", 0.2989, 0.0964, 0.8019], ["S", "1a", 0.3142, 0.7951, 0.9966], ["S", "1a", 0.3033, 0.3029, 0.2013], ["S", "1a", 0.3591, 0.9704, 0.5957], ["S", "1a", 0.3614, 0.4805, 0.6018], ["S", "1a", 0.4676, 0.1686, 0.3806], ["S", "1a", 0.4563, 0.6836, 0.3976], ["S", "1a", 0.5068, 0.3509, 0.8088], ["S", "1a", 0.5601, 0.5512, 0.1848], ["S", "1a", 0.5497, 0.0507, 0.1448], ["S", "1a", 0.6262, 0.7233, 0.6022], ["S", "1a", 0.7101, 0.4376, 0.3888], ["S", "1a", 0.7551, 0.6042, 0.816], ["S", "1a", 0.7836, 0.119, 0.8186], ["S", "1a", 0.8062, 0.8035, 0.1854], ["S", "1a", 0.8562, 0.4754, 0.5982], ["S", "1a", 0.8727, 0.9802, 0.6061], ["S", "1a", 0.9357, 0.3933, 0.9979], ["S", "1a", 0.9588, 0.6763, 0.389], ["S", "1a", 0.9509, 0.1826, 0.4073]], "relaxed_in": "r²SCAN+rVV10", "starting_structure": "a calculated one from the Materials Project"}, "values": {"band_gap_eV": 1.4, "gap_type": "direct", "valence_top_at": "Γ", "conduction_bottom_at": "Γ", "least_direct_gap_eV": 1.4, "band_gap_with_spin_orbit_eV": 1.39, "least_direct_gap_with_spin_orbit_eV": 1.39}, "ground_state": {"method": "r²SCAN+rVV10", "program": "dft", "energy_above_hull_meV_per_atom": 22, "band_gap_eV": 0.92, "band_gap_with_spin_orbit_eV": 0.91, "magnetic_order": "none"}, "notes_on_the_results": {"notes": ["The remaining notes are on the crystal's structure and ground state.", "The crystal's relaxation moved far from the starting structure."]}, "run_times": {"this_property": ["HSE06 single point with band energies (43 atoms, 4 k-points, bands at 6 k-points): 91 s on 32 vCPUs (Intel Xeon).", "HSE06 single point, 2 runs (43 atoms, 4 k-points): 37 to 71 s each on 32 vCPUs (Intel Xeon).", "HSE06+SOC single point (43 atoms, 4 k-points): 4.3 min on 32 vCPUs (Intel Xeon).", "Together these used 4.0 vCPU-hours."]}}